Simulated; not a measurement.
{"series": "B adatoms on metals' fcc (110) faces", "what_changes": "the substrate's metal", "about": "These values are gathered from the members' own records, and the series may have further members that aren't given here. A pair of members is compared in the methods that have both. The methods disagree on it if two put it in opposite orders, each by more than any stated margin, and it's otherwise too close to tell if one is within that margin. Signs are counted likewise. A percentage is null where the mean size is within the margin. Agreement between methods doesn't show that they're right.", "quantities": [{"quantity": "barrier for hopping, in the easiest direction, in eV", "methods_and_checks": ["Plane-wave PAW in the DFT code. Sites and paths were searched on a learned potential that was corrected to each member's first method, and were converged in every semilocal one, while any hybrid's values are single points. A barrier for hopping is the highest saddle on the lowest route that was found from the adatom's lowest site to a copy of it, less that site's energy. On flat faces, mostly of metals, r²SCAN+rVV10's barriers have a median error of 26% against 87 measurements, which misses our mark of 20%."], "members": [{"member": "Al(110)", "r²SCAN+rVV10": 0.713, "PBEsol": 0.651, "RPBE": 0.593}, {"member": "Cu(110)", "note": "Its own record lists a doubt, and the adatom is only metastable on the surface.", "r²SCAN+rVV10": 0.223, "PBEsol": 0.225, "RPBE": 0.214}, {"member": "Rh(110)", "note": "Its own record lists a doubt.", "PBEsol": 0.395, "r²SCAN+rVV10": 0.453, "RPBE": 0.46}, {"member": "Ir(110)", "note": "Its own record lists a doubt.", "PBEsol": 0.527, "r²SCAN+rVV10": 0.602, "RPBE": 0.604}], "agreement": {"margin": 0.02, "all methods": {"on_each_member's_sign": {"agree": 4, "disagree": 0}, "on_each_pair's_order": {"agree": 5, "disagree": 0, "too_close_to_tell": 1}}, "PBEsol against r²SCAN+rVV10": {"on_each_member's_sign": {"agree": 4, "disagree": 0}, "on_each_pair's_order": {"agree": 6, "disagree": 0}, "mean_difference": -0.0482, "mean_absolute_difference_as_percent_of_the_mean_size": 9.9, "mean_absolute_difference_in_changes_between_members_as_percent_of_their_mean_size": 14.5}, "RPBE against r²SCAN+rVV10": {"on_each_member's_sign": {"agree": 4, "disagree": 0}, "on_each_pair's_order": {"agree": 5, "disagree": 0, "too_close_to_tell": 1}, "mean_difference": -0.03, "mean_absolute_difference_as_percent_of_the_mean_size": 6.9, "mean_absolute_difference_in_changes_between_members_as_percent_of_their_mean_size": 24.2}}}, {"quantity": "barrier for hopping, in any other direction, in eV", "methods_and_checks": ["Plane-wave PAW in the DFT code. Sites and paths were searched on a learned potential that was corrected to each member's first method, and were converged in every semilocal one, while any hybrid's values are single points. A barrier for hopping is the highest saddle on the lowest route that was found from the adatom's lowest site to a copy of it, less that site's energy. On flat faces, mostly of metals, r²SCAN+rVV10's barriers have a median error of 26% against 87 measurements, which misses our mark of 20%."], "members": [{"member": "Al(110)", "r²SCAN+rVV10": 1.095, "PBEsol": 1.083, "RPBE": 0.948}, {"member": "Cu(110)", "note": "Its own record lists a doubt, and the adatom is only metastable on the surface.", "r²SCAN+rVV10": 1.605, "PBEsol": 1.583}, {"member": "Rh(110)", "note": "Its own record lists a doubt.", "PBEsol": 1.392, "r²SCAN+rVV10": 1.309, "RPBE": 1.239}, {"member": "Ir(110)", "note": "Its own record lists a doubt.", "PBEsol": 1.097, "r²SCAN+rVV10": 1.029, "RPBE": 0.975}], "agreement": {"margin": 0.02, "all methods": {"on_each_member's_sign": {"agree": 4, "disagree": 0}, "on_each_pair's_order": {"agree": 5, "disagree": 1}}, "PBEsol against r²SCAN+rVV10": {"on_each_member's_sign": {"agree": 4, "disagree": 0}, "on_each_pair's_order": {"agree": 5, "disagree": 0, "too_close_to_tell": 1}, "mean_difference": 0.0292, "mean_absolute_difference_as_percent_of_the_mean_size": 3.7, "mean_absolute_difference_in_changes_between_members_as_percent_of_their_mean_size": 20.3}, "RPBE against r²SCAN+rVV10": {"on_each_member's_sign": {"agree": 3, "disagree": 0}, "on_each_pair's_order": {"agree": 2, "disagree": 1}, "mean_difference": -0.0903, "mean_absolute_difference_as_percent_of_the_mean_size": 7.9, "mean_absolute_difference_in_changes_between_members_as_percent_of_their_mean_size": 33.2}}}, {"quantity": "adsorption energy, in eV", "methods_and_checks": ["Plane-wave PAW in the DFT code. Sites and paths were searched on a learned potential that was corrected to each member's first method, and were converged in every semilocal one, while any hybrid's values are single points. An adsorption energy is from the clean slab and the free atom, and is negative where the atom binds. Against 26 measured adsorption energies of metal atoms, nearly all on metals, r²SCAN+rVV10's median error is 26% (0.53 eV; always guessing the measured median gives 15%), and it binds too strongly in 21. That misses our mark of 10%."], "members": [{"member": "Al(110)", "r²SCAN+rVV10": -5.585, "PBEsol": -5.938, "RPBE": -5.167}, {"member": "Cu(110)", "note": "Its own record lists a doubt, and the adatom is only metastable on the surface.", "r²SCAN+rVV10": -5.308, "PBEsol": -5.691, "RPBE": -4.717}, {"member": "Rh(110)", "note": "Its own record lists a doubt.", "PBEsol": -7.487, "r²SCAN+rVV10": -7.08, "RPBE": -6.576}, {"member": "Ag(110)", "note": "Its own record lists a doubt, and the adatom is only metastable on the surface. A rearranged structure has an adsorption energy of -4.02 eV in r²SCAN+rVV10.", "r²SCAN+rVV10": -3.829, "PBEsol": -4.392, "RPBE": -3.373}, {"member": "Ir(110)", "note": "Its own record lists a doubt.", "PBEsol": -7.559, "r²SCAN+rVV10": -7.243, "RPBE": -6.64}], "agreement": {"margin": 0.02, "all methods": {"on_each_member's_sign": {"agree": 5, "disagree": 0}, "on_each_pair's_order": {"agree": 10, "disagree": 0}}, "PBEsol against r²SCAN+rVV10": {"on_each_member's_sign": {"agree": 5, "disagree": 0}, "on_each_pair's_order": {"agree": 10, "disagree": 0}, "mean_difference": -0.404, "mean_absolute_difference_as_percent_of_the_mean_size": 7.0, "mean_absolute_difference_in_changes_between_members_as_percent_of_their_mean_size": 6.4}, "RPBE against r²SCAN+rVV10": {"on_each_member's_sign": {"agree": 5, "disagree": 0}, "on_each_pair's_order": {"agree": 10, "disagree": 0}, "mean_difference": 0.514, "mean_absolute_difference_as_percent_of_the_mean_size": 8.9, "mean_absolute_difference_in_changes_between_members_as_percent_of_their_mean_size": 5.9}}}]}